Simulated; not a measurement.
{"formula": "SrCu2O2", "space_group": "I4_1/amd", "property": "elastic stiffness", "method": {"name": "r²SCAN, from the stresses under strains of about 1% with the atoms relaxed, at 0 K", "program": "dft", "known_error": "In our tests of r²SCAN on semiconductors and insulators without moments, the bulk modulus was typically 6% from the measured one (167 crystals), and the shear modulus 4%, mostly too high (57)."}, "notes": ["The constants are the independent ones, in Voigt's notation, with x along a and y in the plane of a and b.", "The first three moduli are a polycrystal's, as Hill's means of Reuss's and Voigt's bounds, and they give the sound speeds and the Debye temperature. The hydrostatic bulk modulus is a single crystal's, in the limit of zero pressure. The minimum conductivity is Cahill's estimate of what vibrations alone would carry in the same solid fully disordered, at high temperature, and isn't the crystal's.", "An elastically stable crystal can still have unstable vibrations.", "The remaining notes are on the crystal's structure and ground state.", "r²SCAN binds monovalent Cu in oxides too weakly against divalent Cu and the metal, by about 0.1 eV for each Cu atom in our test against measurement. So it makes Cu₂O unstable against CuO and Cu, though the real one is stable.", "r²SCAN puts Cu's and Ag's filled d levels too high, so such a compound's gap is typically 0.8 to 1.5 eV too narrow, and can close."], "values": {"bulk_modulus_GPa": 83.2, "shear_modulus_GPa": 29.4, "young_modulus_GPa": 78.8, "poisson_ratio": 0.34, "elastically_stable": true, "elastic_constants_GPa": {"C11": 111, "C12": 40.2, "C13": 75.5, "C33": 213, "C44": 25.7, "C66": 21.5}, "density_g_per_cm3": 5.61, "hydrostatic_bulk_modulus_GPa": 75.6, "bulk_modulus_bounds_GPa": [75.6, 90.8], "shear_modulus_bounds_GPa": [27.9, 30.8], "universal_anisotropy_index": 0.72, "bulk_over_shear_modulus": 2.83, "young_moduli_along_x_y_z_GPa": [82.1, 82.1, 137], "linear_compressibilities_along_x_y_z_per_TPa": [6.61, 6.61, 0.01], "longitudinal_sound_speed_km_per_s": 4.67, "transverse_sound_speed_km_per_s": 2.29, "mean_sound_speed_km_per_s": 2.57, "debye_temperature_K": 313, "minimum_lattice_thermal_conductivity_W_per_m_K": 0.86}, "measured": ["Measured: density 5.54 g/cm³ (single crystal, X-ray density, X-ray diffraction)."], "structure": {"origin_choice": 2, "cell": {"a": 5.458, "c": 9.796}, "sites": [["Sr", "4a", 0, 0.75, 0.125], ["Cu", "8d", 0, 0, 0.5], ["O", "8e", 0, 0.25, 0.1251]], "relaxed_in": "r²SCAN", "starting_structure": "a calculated one from the Materials Project"}, "ground_state": {"method": "r²SCAN", "program": "dft", "energy_above_hull_meV_per_atom": 29, "magnetic_order": "none"}, "run_times": {"this_property": ["r²SCAN relaxation in a fixed cell for the elastic constants, 2 runs (10 atoms, 147 k-points, 6 steps): 17 to 28 s each on 16 vCPUs.", "r²SCAN relaxation in a fixed cell for the elastic constants, 3 runs (10 atoms, 147 k-points): from 9 s (1 step) to 28 s (3 steps) on 4 vCPUs (AMD EPYC), summing to 49 s.", "Together these used 15 vCPU-minutes."]}}